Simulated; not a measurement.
{"material": "amorphous Nb₀.₉B₀.₁O₂.₄ on 4H-SiC", "family": "amorphous insulators on GaN and silicon carbide", "design": {"channel": "4H-SiC", "host": "Nb", "guest": "B", "share": 0.1, "nitrogen": 0}, "what": "one periodic stack of amorphous Nb₀.₉B₀.₁O₂.₄ and 4H-SiC(0001), with two interfaces", "formula": "Nb25B3C120H24O79Si120", "method": "Quenched from the melt with the learned potential PET-MAD, and partly relaxed in r²SCAN with the channel's inner planes held. The barriers use this stack's line-up, HSE06 edges for the channel, and dielectric-dependent PBE0 edges for the vibrating glass. The channel is two mirrored halves, whose backs are capped with hydrogen and face each other across a gap.", "check_against_measurements": {"summary": "Barriers for holes were compared with 18 photoemission values from three groups, mostly of simple oxides on GaN. A change of insulator within one group's values was 0.63 eV off, against 1.03 eV for predicting no change, but among the metal oxides alone it was hardly better than predicting no change. Barriers for electrons failed the same check (1.6 eV off, no better than no change), and oxynitrides, the interface's own dipole and the other properties are unchecked.", "properties": {"barrier for holes": {"bar": "missed, with an error in a change of 0.63 eV, where 0.5 was allowed and predicting no change gives 1.03", "least_change_taken_as_resolved": "0.65 eV"}}, "failed": {"barrier for electrons": "an error in a change of 1.63 eV, against a bar of 0.50 and 1.60 for predicting no change"}}, "known_limit": "Against 12 measured cases on GaN and SiC, ten of this method's conduction edges were within about 0.8 eV, as often high as low. MgO's was about 3 eV too low, and that of an oxide of Al and Ti 1.5 eV too high. So a change in the barrier for electrons between insulators was no better than predicting none.", "caveats": ["By our own rule, a cell is partly crystallised if its cations' strongest Bragg peak is over half a perfect crystal's. Glassy ones have 0.15 to 0.4 of it, and some lie between.", "The hybrid's gaps of these glasses can miss those of real films by about 2 eV either way. Silica's is 9.9 eV against a measured 8.9 (Afanas'ev and Stesmans, 2000), and MgO's barriers on GaN are 2.3 eV for holes and 0.1 for electrons, against a measured 1.2 and 2.8 (Supardan and colleagues, 2019)."], "quench_ps": 13.8, "partly_crystallised": false, "strongest_bragg_peak_of_the_cations": 0.374, "barriers_ev": {"electrons": -0.17, "holes": 2.363}, "r2scan_gap_at_one_k_point_ev": 1.51, "largest_force_left_ev_angstrom": 0.138, "structure_from_learned_potential": {"lattice_angstrom": [[9.228, 5.328, 0.0], [-9.228, 5.328, 0.0], [0.0, 0.0, 53.145]], "sites_fractional": [["Si", 0.0013, 0.5005, 0.5152], ["Si", 0.1644, 0.8326, 0.5154], ["Si", 0.0006, 0.9996, 0.5151], ["Si", 0.1647, 0.3315, 0.5163], ["Si", 0.3353, 0.6676, 0.5156], ["Si", 0.3359, 0.1682, 0.5156], ["Si", 0.5011, 0.5029, 0.5163], ["Si", 0.666, 0.8374, 0.5164], ["Si", 0.5014, 0.0033, 0.5157], ["Si", 0.6671, 0.3375, 0.5159], ["Si", 0.8338, 0.6669, 0.5155], ["Si", 0.8322, 0.166, 0.5156], ["C", 0.1679, 0.6673, 0.5039], ["C", 0.3326, 0.9994, 0.5042], ["C", 0.1679, 0.167, 0.504], ["C", 0.3326, 0.4987, 0.5044], ["C", 0.5003, 0.8359, 0.5038], ["C", 0.5007, 0.3365, 0.5038], ["C", 0.6674, 0.6699, 0.5044], ["C", 0.8336, 0.0003, 0.5037], ["C", 0.6675, 0.1701, 0.5039], ["C", 0.8347, 0.501, 0.5036], ["C", 0.9993, 0.8333, 0.5036], ["C", 0.9996, 0.3333, 0.5041], ["Si", 0.167, 0.6668, 0.4683], ["Si", 0.3331, 0.9997, 0.4685], ["Si", 0.1671, 0.167, 0.4684], ["Si", 0.3331, 0.4994, 0.4686], ["Si", 0.5001, 0.8339, 0.4684], ["Si", 0.5, 0.3341, 0.4684], ["Si", 0.6667, 0.6674, 0.4686], ["Si", 0.8331, 0.9997, 0.4683], ["Si", 0.6669, 0.1674, 0.4684], ["Si", 0.8334, 0.4999, 0.4683], ["Si", 0.9996, 0.8332, 0.4682], ["Si", 0.9998, 0.3332, 0.4685], ["C", 0.1667, 0.5, 0.4565], ["C", 0.3333, 0.8333, 0.4565], ["C", 0.1667, 1.0, 0.4565], ["C", 0.3333, 0.3333, 0.4565], ["C", 0.5, 0.6667, 0.4565], ["C", 0.5, 0.1667, 0.4565], ["C", 0.6667, 0.5, 0.4565], ["C", 0.8333, 0.8333, 0.4565], ["C", 0.6667, 1.0, 0.4565], ["C", 0.8333, 0.3333, 0.4565], ["C", 0.0, 0.6667, 0.4565], ["C", 0.0, 0.1667, 0.4565], ["Si", 0.1667, 0.5, 0.4209], ["Si", 0.3333, 0.8333, 0.4209], ["Si", 0.1667, 1.0, 0.4209], ["Si", 0.3333, 0.3333, 0.4209], ["Si", 0.5, 0.6667, 0.4209], ["Si", 0.5, 0.1667, 0.4209], ["Si", 0.6667, 0.5, 0.4209], ["Si", 0.8333, 0.8333, 0.4209], ["Si", 0.6667, 1.0, 0.4209], ["Si", 0.8333, 0.3333, 0.4209], ["Si", 0.0, 0.6667, 0.4209], ["Si", 0.0, 0.1667, 0.4209], ["C", 0.1667, 0.6667, 0.409], ["C", 0.3333, 0.0, 0.409], ["C", 0.1667, 0.1667, 0.409], ["C", 0.3333, 0.5, 0.409], ["C", 0.5, 0.8333, 0.409], ["C", 0.5, 0.3333, 0.409], ["C", 0.6667, 0.6667, 0.409], ["C", 0.8333, 0.0, 0.409], ["C", 0.6667, 0.1667, 0.409], ["C", 0.8333, 0.5, 0.409], ["C", 0.0, 0.8333, 0.409], ["C", 0.0, 0.3333, 0.409], ["Si", 0.1667, 0.6667, 0.3735], ["Si", 0.3333, 0.0, 0.3735], ["Si", 0.1667, 0.1667, 0.3735], ["Si", 0.3333, 0.5, 0.3735], ["Si", 0.5, 0.8333, 0.3735], ["Si", 0.5, 0.3333, 0.3735], ["Si", 0.6667, 0.6667, 0.3735], ["Si", 0.8333, 0.0, 0.3735], ["Si", 0.6667, 0.1667, 0.3735], ["Si", 0.8333, 0.5, 0.3735], ["Si", 0.0, 0.8333, 0.3735], ["Si", 0.0, 0.3333, 0.3735], ["C", 1.0, 0.5, 0.3618], ["C", 0.1667, 0.8333, 0.3618], ["C", 0.0, 0.0, 0.3618], ["C", 0.1667, 0.3333, 0.3618], ["C", 0.3333, 0.6667, 0.3618], ["C", 0.3333, 0.1667, 0.3618], ["C", 0.5, 0.5, 0.3618], ["C", 0.6667, 0.8333, 0.3618], ["C", 0.5, 1.0, 0.3618], ["C", 0.6667, 0.3333, 0.3618], ["C", 0.8333, 0.6667, 0.3618], ["C", 0.8333, 0.1667, 0.3618], ["Si", 1.0, 0.5, 0.3261], ["Si", 0.1667, 0.8333, 0.3261], ["Si", 0.0, 0.0, 0.3261], ["Si", 0.1667, 0.3333, 0.3261], ["Si", 0.3333, 0.6667, 0.3261], ["Si", 0.3333, 0.1667, 0.3261], ["Si", 0.5, 0.5, 0.3261], ["Si", 0.6667, 0.8333, 0.3261], ["Si", 0.5, 1.0, 0.3261], ["Si", 0.6667, 0.3333, 0.3261], ["Si", 0.8333, 0.6667, 0.3261], ["Si", 0.8333, 0.1667, 0.3261], ["C", 0.1667, 0.6667, 0.3143], ["C", 0.3333, 0.0, 0.3143], ["C", 0.1667, 0.1667, 0.3143], ["C", 0.3333, 0.5, 0.3143], ["C", 0.5, 0.8333, 0.3143], ["C", 0.5, 0.3333, 0.3143], ["C", 0.6667, 0.6667, 0.3143], ["C", 0.8333, 0.0, 0.3143], ["C", 0.6667, 0.1667, 0.3143], ["C", 0.8333, 0.5, 0.3143], ["C", 0.0, 0.8333, 0.3143], ["C", 0.0, 0.3333, 0.3143], ["H", 0.1667, 0.6667, 0.2941], ["H", 0.3333, 0.0, 0.2941], ["H", 0.1667, 0.1667, 0.2941], ["H", 0.3333, 0.5, 0.2941], ["H", 0.5, 0.8333, 0.2941], ["H", 0.5, 0.3333, 0.2941], ["H", 0.6667, 0.6667, 0.2941], ["H", 0.8333, 0.0, 0.2941], ["H", 0.6667, 0.1667, 0.2941], ["H", 0.8333, 0.5, 0.2941], ["H", 0.0, 0.8333, 0.2941], ["H", 0.0, 0.3333, 0.2941], ["Si", 0.0013, 0.5021, 0.0019], ["Si", 0.1656, 0.8349, 0.9997], ["Si", 0.0028, 0.0037, 0.9969], ["Si", 0.1688, 0.3329, 0.0002], ["Si", 0.3348, 0.6685, 1.0], ["Si", 0.3316, 0.1691, 0.0013], ["Si", 0.5001, 0.5025, 0.0008], ["Si", 0.6656, 0.8345, 0.0004], ["Si", 0.4951, 0.9987, 0.9991], ["Si", 0.6677, 0.335, 0.0001], ["Si", 0.8307, 0.6659, 0.9999], ["Si", 0.8317, 0.1674, 0.9994], ["C", 0.1681, 0.6688, 0.0116], ["C", 0.3317, 0.0012, 0.0117], ["C", 0.1666, 0.1682, 0.0125], ["C", 0.3335, 0.5019, 0.012], ["C", 0.4992, 0.8354, 0.0119], ["C", 0.502, 0.336, 0.0119], ["C", 0.6662, 0.6682, 0.0122], ["C", 0.833, 0.0018, 0.0106], ["C", 0.6639, 0.1658, 0.011], ["C", 0.8335, 0.5006, 0.0123], ["C", 0.9983, 0.8329, 0.0107], ["C", 0.0003, 0.3331, 0.0114], ["Si", 0.1671, 0.6673, 0.0474], ["Si", 0.3328, 0.0, 0.0473], ["Si", 0.1661, 0.1665, 0.0474], ["Si", 0.3334, 0.5003, 0.0475], ["Si", 0.5, 0.834, 0.0473], ["Si", 0.5005, 0.3339, 0.0475], ["Si", 0.6668, 0.6672, 0.0475], ["Si", 0.8337, 0.0006, 0.0466], ["Si", 0.6659, 0.166, 0.047], ["Si", 0.8333, 0.5003, 0.0476], ["Si", 0.9998, 0.8337, 0.0466], ["Si", 0.0, 0.3326, 0.0473], ["C", 0.1667, 0.5, 0.0591], ["C", 0.3333, 0.8333, 0.0591], ["C", 0.1667, 1.0, 0.0591], ["C", 0.3333, 0.3333, 0.0591], ["C", 0.5, 0.6667, 0.0591], ["C", 0.5, 0.1667, 0.0591], ["C", 0.6667, 0.5, 0.0591], ["C", 0.8333, 0.8333, 0.0591], ["C", 0.6667, 1.0, 0.0591], ["C", 0.8333, 0.3333, 0.0591], ["C", 0.0, 0.6667, 0.0591], ["C", 0.0, 0.1667, 0.0591], ["Si", 0.1667, 0.5, 0.0948], ["Si", 0.3333, 0.8333, 0.0948], ["Si", 0.1667, 1.0, 0.0948], ["Si", 0.3333, 0.3333, 0.0948], ["Si", 0.5, 0.6667, 0.0948], ["Si", 0.5, 0.1667, 0.0948], ["Si", 0.6667, 0.5, 0.0948], ["Si", 0.8333, 0.8333, 0.0948], ["Si", 0.6667, 1.0, 0.0948], ["Si", 0.8333, 0.3333, 0.0948], ["Si", 0.0, 0.6667, 0.0948], ["Si", 0.0, 0.1667, 0.0948], ["C", 0.1667, 0.6667, 0.1066], ["C", 0.3333, 0.0, 0.1066], ["C", 0.1667, 0.1667, 0.1066], ["C", 0.3333, 0.5, 0.1066], ["C", 0.5, 0.8333, 0.1066], ["C", 0.5, 0.3333, 0.1066], ["C", 0.6667, 0.6667, 0.1066], ["C", 0.8333, 0.0, 0.1066], ["C", 0.6667, 0.1667, 0.1066], ["C", 0.8333, 0.5, 0.1066], ["C", 0.0, 0.8333, 0.1066], ["C", 0.0, 0.3333, 0.1066], ["Si", 0.1667, 0.6667, 0.1421], ["Si", 0.3333, 0.0, 0.1421], ["Si", 0.1667, 0.1667, 0.1421], ["Si", 0.3333, 0.5, 0.1421], ["Si", 0.5, 0.8333, 0.1421], ["Si", 0.5, 0.3333, 0.1421], ["Si", 0.6667, 0.6667, 0.1421], ["Si", 0.8333, 0.0, 0.1421], ["Si", 0.6667, 0.1667, 0.1421], ["Si", 0.8333, 0.5, 0.1421], ["Si", 0.0, 0.8333, 0.1421], ["Si", 0.0, 0.3333, 0.1421], ["C", 1.0, 0.5, 0.1539], ["C", 0.1667, 0.8333, 0.1539], ["C", 0.0, 0.0, 0.1539], ["C", 0.1667, 0.3333, 0.1539], ["C", 0.3333, 0.6667, 0.1539], ["C", 0.3333, 0.1667, 0.1539], ["C", 0.5, 0.5, 0.1539], ["C", 0.6667, 0.8333, 0.1539], ["C", 0.5, 1.0, 0.1539], ["C", 0.6667, 0.3333, 0.1539], ["C", 0.8333, 0.6667, 0.1539], ["C", 0.8333, 0.1667, 0.1539], ["Si", 1.0, 0.5, 0.1895], ["Si", 0.1667, 0.8333, 0.1895], ["Si", 0.0, 0.0, 0.1895], ["Si", 0.1667, 0.3333, 0.1895], ["Si", 0.3333, 0.6667, 0.1895], ["Si", 0.3333, 0.1667, 0.1895], ["Si", 0.5, 0.5, 0.1895], ["Si", 0.6667, 0.8333, 0.1895], ["Si", 0.5, 1.0, 0.1895], ["Si", 0.6667, 0.3333, 0.1895], ["Si", 0.8333, 0.6667, 0.1895], ["Si", 0.8333, 0.1667, 0.1895], ["C", 0.1667, 0.6667, 0.2014], ["C", 0.3333, 0.0, 0.2014], ["C", 0.1667, 0.1667, 0.2014], ["C", 0.3333, 0.5, 0.2014], ["C", 0.5, 0.8333, 0.2014], ["C", 0.5, 0.3333, 0.2014], ["C", 0.6667, 0.6667, 0.2014], ["C", 0.8333, 0.0, 0.2014], ["C", 0.6667, 0.1667, 0.2014], ["C", 0.8333, 0.5, 0.2014], ["C", 0.0, 0.8333, 0.2014], ["C", 0.0, 0.3333, 0.2014], ["H", 0.1667, 0.6667, 0.2215], ["H", 0.3333, 0.0, 0.2215], ["H", 0.1667, 0.1667, 0.2215], ["H", 0.3333, 0.5, 0.2215], ["H", 0.5, 0.8333, 0.2215], ["H", 0.5, 0.3333, 0.2215], ["H", 0.6667, 0.6667, 0.2215], ["H", 0.8333, 0.0, 0.2215], ["H", 0.6667, 0.1667, 0.2215], ["H", 0.8333, 0.5, 0.2215], ["H", 0.0, 0.8333, 0.2215], ["H", 0.0, 0.3333, 0.2215], ["O", 0.867, 0.326, 0.7617], ["Nb", 0.8668, 0.3586, 0.9487], ["O", 0.2308, 0.2247, 0.6844], ["B", 0.2625, 0.0867, 0.9089], ["O", 0.85, 0.0531, 0.5885], ["O", 0.4974, 0.5031, 0.9693], ["O", 0.5436, 0.3439, 0.5885], ["Nb", 0.9845, 0.4866, 0.7416], ["O", 0.7627, 0.8346, 0.8242], ["O", 0.9196, 0.1199, 0.6872], ["Nb", 0.4801, 0.1626, 0.5716], ["O", 0.181, 0.8698, 0.6294], ["O", 0.8903, 0.3643, 0.711], ["O", 0.6436, 0.817, 0.9696], ["O", 0.4944, 0.358, 0.9314], ["O", 0.6339, 0.6444, 0.5874], ["O", 0.6424, 0.6537, 0.9285], ["Nb", 0.943, 0.8376, 0.8219], ["O", 0.3448, 0.6631, 0.546], ["Nb", 0.3439, 0.8577, 0.6167], ["Nb", 0.4868, 0.9207, 0.6672], ["Nb", 0.2842, 0.6524, 0.7845], ["O", 0.0068, 0.0028, 0.5461], ["O", 0.7942, 0.4559, 0.927], ["O", 0.6589, 0.3487, 0.5465], ["O", 0.178, 0.701, 0.5915], ["O", 0.1583, 0.5274, 0.7535], ["O", 0.8277, 0.1938, 0.9683], ["Nb", 0.1811, 0.5231, 0.914], ["O", 0.3389, 0.1881, 0.9704], ["Nb", 0.0363, 0.1494, 0.5699], ["Nb", 0.785, 0.1715, 0.6991], ["O", 0.4728, 0.986, 0.9682], ["O", 0.3497, 0.7547, 0.6444], ["O", 0.4426, 0.7566, 0.8063], ["Nb", 0.0695, 0.0672, 0.6848], ["B", 0.1599, 0.9109, 0.6522], ["O", 0.2132, 0.3233, 0.8444], ["O", 0.6402, 0.1373, 0.6773], ["O", 0.6176, 0.8736, 0.669], ["O", 0.0179, 0.0185, 0.9677], ["O", 0.8298, 0.1518, 0.5462], ["O", 0.1551, 0.5667, 0.8161], ["O", 0.1881, 0.6949, 0.9249], ["O", 0.0105, 0.511, 0.5465], ["O", 0.4892, 0.0146, 0.6339], ["Nb", 0.4607, 0.6518, 0.5736], ["O", 0.1438, 0.8158, 0.5461], ["O", 0.9342, 0.7071, 0.8414], ["O", 0.1915, 0.5221, 0.8821], ["O", 0.8163, 0.0232, 0.7726], ["O", 0.0634, 0.9589, 0.6557], ["Nb", 0.0367, 0.6586, 0.5691], ["O", 0.212, 0.1657, 0.9217], ["O", 0.1745, 0.7489, 0.7815], ["O", 0.3568, 0.0129, 0.5904], ["O", 0.1473, 0.3123, 0.5469], ["O", 0.9665, 0.258, 0.8057], ["O", 0.3055, 0.0017, 0.9219], ["O", 0.3157, 0.9635, 0.7395], ["Nb", 0.3212, 0.8703, 0.9436], ["O", 0.3515, 0.1661, 0.546], ["Nb", 0.6796, 0.5183, 0.5725], ["O", 0.4231, 0.7753, 0.7569], ["O", 0.3287, 0.5286, 0.5926], ["O", 0.0856, 0.946, 0.7099], ["O", 0.1871, 0.3388, 0.9694], ["Nb", 0.4881, 0.9532, 0.7424], ["O", 0.3365, 0.5007, 0.9291], ["O", 0.4127, 0.2181, 0.8349], ["O", 0.5849, 0.083, 0.768], ["O", 0.1825, 0.8344, 0.9688], ["O", 0.515, 0.5201, 0.5472], ["Nb", 0.2094, 0.8623, 0.7095], ["O", 0.9484, 0.6194, 0.7598], ["O", 0.6837, 0.3473, 0.9689], ["O", 0.2775, 0.4623, 0.7903], ["O", 0.5166, 0.0223, 0.5464], ["O", 0.1045, 0.0186, 0.8326], ["O", 0.6557, 0.8494, 0.5471], ["O", 0.8373, 0.6554, 0.5462], ["Nb", 0.1469, 0.3918, 0.8168], ["O", 0.8042, 0.64, 0.9694], ["O", 0.559, 0.8631, 0.8578], ["O", 0.3452, 0.677, 0.9689], ["Nb", 0.2566, 0.1706, 0.8507], ["O", 0.1551, 0.1576, 0.5919], ["O", 0.4119, 0.8879, 0.7034], ["Nb", 0.7821, 0.1519, 0.7843], ["Nb", 0.6795, 0.0123, 0.572], ["O", 0.6824, 0.0713, 0.8161], ["O", 0.6778, 0.0451, 0.7244], ["Nb", 0.6094, 0.8784, 0.827], ["O", 0.6494, 0.1528, 0.5854], ["O", 0.9929, 0.3606, 0.9238], ["O", 0.8614, 0.5717, 0.5887], ["O", 0.2397, 0.906, 0.6726], ["O", 0.507, 0.8428, 0.5898], ["O", 0.9841, 0.8004, 0.7887], ["O", 0.4706, 0.8218, 0.9279], ["B", 0.0365, 0.7232, 0.7769], ["Nb", 0.5074, 0.6965, 0.9453], ["O", 0.2713, 0.099, 0.8835], ["Nb", 0.6725, 0.5102, 0.9439], ["Nb", 0.31, 0.3029, 0.947], ["O", 0.9957, 0.4984, 0.9702], ["O", 0.0933, 0.6731, 0.7158]]}, "structure_after_r2scan": {"lattice_angstrom": [[9.228, 5.328, 0.0], [-9.228, 5.328, 0.0], [0.0, 0.0, 53.145]], "sites_fractional": [["Si", 0.001, 0.4991, 0.5148], ["Si", 0.164, 0.8315, 0.5153], ["Si", 0.0004, 0.9987, 0.515], ["Si", 0.1646, 0.3303, 0.5163], ["Si", 0.3353, 0.6663, 0.5155], ["Si", 0.3355, 0.1667, 0.5154], ["Si", 0.5009, 0.5015, 0.5161], ["Si", 0.6661, 0.8363, 0.5161], ["Si", 0.5015, 0.0022, 0.5154], ["Si", 0.6666, 0.3356, 0.5158], ["Si", 0.8338, 0.6657, 0.5154], ["Si", 0.8322, 0.1651, 0.5152], ["C", 0.168, 0.6665, 0.5039], ["C", 0.3324, 0.9983, 0.5042], ["C", 0.168, 0.1661, 0.504], ["C", 0.3324, 0.4976, 0.5044], ["C", 0.5001, 0.8348, 0.5038], ["C", 0.5003, 0.3352, 0.5038], ["C", 0.6675, 0.6688, 0.5045], ["C", 0.8337, 0.9995, 0.5037], ["C", 0.6674, 0.169, 0.5038], ["C", 0.8342, 0.4997, 0.5037], ["C", 0.9989, 0.8324, 0.5036], ["C", 0.9997, 0.3324, 0.5041], ["Si", 0.1671, 0.6667, 0.4683], ["Si", 0.333, 0.9993, 0.4684], ["Si", 0.1672, 0.1668, 0.4684], ["Si", 0.333, 0.499, 0.4686], ["Si", 0.5, 0.8337, 0.4684], ["Si", 0.4999, 0.3338, 0.4684], ["Si", 0.6669, 0.6673, 0.4686], ["Si", 0.833, 0.9995, 0.4683], ["Si", 0.6669, 0.1673, 0.4683], ["Si", 0.8332, 0.4995, 0.4682], ["Si", 0.9995, 0.833, 0.4682], ["Si", 0.9998, 0.333, 0.4684], ["C", 0.1667, 0.5, 0.4565], ["C", 0.3333, 0.8333, 0.4565], ["C", 0.1667, 1.0, 0.4565], ["C", 0.3333, 0.3333, 0.4565], ["C", 0.5, 0.6667, 0.4565], ["C", 0.5, 0.1667, 0.4565], ["C", 0.6667, 0.5, 0.4565], ["C", 0.8333, 0.8333, 0.4565], ["C", 0.6667, 1.0, 0.4565], ["C", 0.8333, 0.3333, 0.4565], ["C", 0.0, 0.6667, 0.4565], ["C", 0.0, 0.1667, 0.4565], ["Si", 0.1667, 0.5, 0.4209], ["Si", 0.3333, 0.8333, 0.4209], ["Si", 0.1667, 1.0, 0.4209], ["Si", 0.3333, 0.3333, 0.4209], ["Si", 0.5, 0.6667, 0.4209], ["Si", 0.5, 0.1667, 0.4209], ["Si", 0.6667, 0.5, 0.4209], ["Si", 0.8333, 0.8333, 0.4209], ["Si", 0.6667, 1.0, 0.4209], ["Si", 0.8333, 0.3333, 0.4209], ["Si", 0.0, 0.6667, 0.4209], ["Si", 0.0, 0.1667, 0.4209], ["C", 0.1667, 0.6667, 0.409], ["C", 0.3333, 0.0, 0.409], ["C", 0.1667, 0.1667, 0.409], ["C", 0.3333, 0.5, 0.409], ["C", 0.5, 0.8333, 0.409], ["C", 0.5, 0.3333, 0.409], ["C", 0.6667, 0.6667, 0.409], ["C", 0.8333, 0.0, 0.409], ["C", 0.6667, 0.1667, 0.409], ["C", 0.8333, 0.5, 0.409], ["C", 0.0, 0.8333, 0.409], ["C", 0.0, 0.3333, 0.409], ["Si", 0.1667, 0.6667, 0.3735], ["Si", 0.3333, 0.0, 0.3735], ["Si", 0.1667, 0.1667, 0.3735], ["Si", 0.3333, 0.5, 0.3735], ["Si", 0.5, 0.8333, 0.3735], ["Si", 0.5, 0.3333, 0.3735], ["Si", 0.6667, 0.6667, 0.3735], ["Si", 0.8333, 0.0, 0.3735], ["Si", 0.6667, 0.1667, 0.3735], ["Si", 0.8333, 0.5, 0.3735], ["Si", 0.0, 0.8333, 0.3735], ["Si", 0.0, 0.3333, 0.3735], ["C", 1.0, 0.5, 0.3618], ["C", 0.1667, 0.8333, 0.3618], ["C", 0.0, 0.0, 0.3618], ["C", 0.1667, 0.3333, 0.3618], ["C", 0.3333, 0.6667, 0.3618], ["C", 0.3333, 0.1667, 0.3618], ["C", 0.5, 0.5, 0.3618], ["C", 0.6667, 0.8333, 0.3618], ["C", 0.5, 1.0, 0.3618], ["C", 0.6667, 0.3333, 0.3618], ["C", 0.8333, 0.6667, 0.3618], ["C", 0.8333, 0.1667, 0.3618], ["Si", 1.0, 0.5, 0.3261], ["Si", 0.1667, 0.8333, 0.3261], ["Si", 0.0, 0.0, 0.3261], ["Si", 0.1667, 0.3333, 0.3261], ["Si", 0.3333, 0.6667, 0.3261], ["Si", 0.3333, 0.1667, 0.3261], ["Si", 0.5, 0.5, 0.3261], ["Si", 0.6667, 0.8333, 0.3261], ["Si", 0.5, 1.0, 0.3261], ["Si", 0.6667, 0.3333, 0.3261], ["Si", 0.8333, 0.6667, 0.3261], ["Si", 0.8333, 0.1667, 0.3261], ["C", 0.1667, 0.6667, 0.3143], ["C", 0.3333, 0.0, 0.3143], ["C", 0.1667, 0.1667, 0.3143], ["C", 0.3333, 0.5, 0.3143], ["C", 0.5, 0.8333, 0.3143], ["C", 0.5, 0.3333, 0.3143], ["C", 0.6667, 0.6667, 0.3143], ["C", 0.8333, 0.0, 0.3143], ["C", 0.6667, 0.1667, 0.3143], ["C", 0.8333, 0.5, 0.3143], ["C", 0.0, 0.8333, 0.3143], ["C", 0.0, 0.3333, 0.3143], ["H", 0.1667, 0.6667, 0.2941], ["H", 0.3333, 0.0, 0.2941], ["H", 0.1667, 0.1667, 0.2941], ["H", 0.3333, 0.5, 0.2941], ["H", 0.5, 0.8333, 0.2941], ["H", 0.5, 0.3333, 0.2941], ["H", 0.6667, 0.6667, 0.2941], ["H", 0.8333, 0.0, 0.2941], ["H", 0.6667, 0.1667, 0.2941], ["H", 0.8333, 0.5, 0.2941], ["H", 0.0, 0.8333, 0.2941], ["H", 0.0, 0.3333, 0.2941], ["Si", 0.0007, 0.5007, 0.0018], ["Si", 0.1651, 0.8335, 0.0001], ["Si", 0.002, 0.0022, 0.9971], ["Si", 0.1692, 0.3317, 0.0001], ["Si", 0.3346, 0.6678, 0.0001], ["Si", 0.3316, 0.168, 0.0014], ["Si", 0.5003, 0.5019, 0.0009], ["Si", 0.6656, 0.8335, 0.0007], ["Si", 0.4958, 0.9978, 0.9995], ["Si", 0.6677, 0.3343, 0.0003], ["Si", 0.831, 0.6655, 0.0002], ["Si", 0.8317, 0.1663, 0.9996], ["C", 0.1676, 0.6673, 0.0117], ["C", 0.3318, 0.0004, 0.0117], ["C", 0.1663, 0.1668, 0.0125], ["C", 0.3335, 0.5013, 0.0119], ["C", 0.4993, 0.8344, 0.012], ["C", 0.5019, 0.3352, 0.0118], ["C", 0.6665, 0.6676, 0.0123], ["C", 0.8328, 0.0008, 0.0107], ["C", 0.664, 0.1653, 0.011], ["C", 0.8337, 0.5, 0.0123], ["C", 0.9984, 0.8322, 0.0108], ["C", 0.0008, 0.3323, 0.0114], ["Si", 0.1669, 0.6668, 0.0474], ["Si", 0.3327, 0.9999, 0.0473], ["Si", 0.1661, 0.1663, 0.0473], ["Si", 0.3334, 0.5002, 0.0474], ["Si", 0.4999, 0.8337, 0.0474], ["Si", 0.5005, 0.3338, 0.0475], ["Si", 0.6667, 0.667, 0.0476], ["Si", 0.8335, 0.0003, 0.0467], ["Si", 0.6658, 0.1658, 0.0471], ["Si", 0.8333, 0.5001, 0.0476], ["Si", 0.9997, 0.8333, 0.0467], ["Si", 0.0002, 0.3324, 0.0473], ["C", 0.1667, 0.5, 0.0591], ["C", 0.3333, 0.8333, 0.0591], ["C", 0.1667, 1.0, 0.0591], ["C", 0.3333, 0.3333, 0.0591], ["C", 0.5, 0.6667, 0.0591], ["C", 0.5, 0.1667, 0.0591], ["C", 0.6667, 0.5, 0.0591], ["C", 0.8333, 0.8333, 0.0591], ["C", 0.6667, 1.0, 0.0591], ["C", 0.8333, 0.3333, 0.0591], ["C", 0.0, 0.6667, 0.0591], ["C", 0.0, 0.1667, 0.0591], ["Si", 0.1667, 0.5, 0.0948], ["Si", 0.3333, 0.8333, 0.0948], ["Si", 0.1667, 1.0, 0.0948], ["Si", 0.3333, 0.3333, 0.0948], ["Si", 0.5, 0.6667, 0.0948], ["Si", 0.5, 0.1667, 0.0948], ["Si", 0.6667, 0.5, 0.0948], ["Si", 0.8333, 0.8333, 0.0948], ["Si", 0.6667, 1.0, 0.0948], ["Si", 0.8333, 0.3333, 0.0948], ["Si", 0.0, 0.6667, 0.0948], ["Si", 0.0, 0.1667, 0.0948], ["C", 0.1667, 0.6667, 0.1066], ["C", 0.3333, 0.0, 0.1066], ["C", 0.1667, 0.1667, 0.1066], ["C", 0.3333, 0.5, 0.1066], ["C", 0.5, 0.8333, 0.1066], ["C", 0.5, 0.3333, 0.1066], ["C", 0.6667, 0.6667, 0.1066], ["C", 0.8333, 0.0, 0.1066], ["C", 0.6667, 0.1667, 0.1066], ["C", 0.8333, 0.5, 0.1066], ["C", 0.0, 0.8333, 0.1066], ["C", 0.0, 0.3333, 0.1066], ["Si", 0.1667, 0.6667, 0.1421], ["Si", 0.3333, 0.0, 0.1421], ["Si", 0.1667, 0.1667, 0.1421], ["Si", 0.3333, 0.5, 0.1421], ["Si", 0.5, 0.8333, 0.1421], ["Si", 0.5, 0.3333, 0.1421], ["Si", 0.6667, 0.6667, 0.1421], ["Si", 0.8333, 0.0, 0.1421], ["Si", 0.6667, 0.1667, 0.1421], ["Si", 0.8333, 0.5, 0.1421], ["Si", 0.0, 0.8333, 0.1421], ["Si", 0.0, 0.3333, 0.1421], ["C", 1.0, 0.5, 0.1539], ["C", 0.1667, 0.8333, 0.1539], ["C", 0.0, 0.0, 0.1539], ["C", 0.1667, 0.3333, 0.1539], ["C", 0.3333, 0.6667, 0.1539], ["C", 0.3333, 0.1667, 0.1539], ["C", 0.5, 0.5, 0.1539], ["C", 0.6667, 0.8333, 0.1539], ["C", 0.5, 1.0, 0.1539], ["C", 0.6667, 0.3333, 0.1539], ["C", 0.8333, 0.6667, 0.1539], ["C", 0.8333, 0.1667, 0.1539], ["Si", 1.0, 0.5, 0.1895], ["Si", 0.1667, 0.8333, 0.1895], ["Si", 0.0, 0.0, 0.1895], ["Si", 0.1667, 0.3333, 0.1895], ["Si", 0.3333, 0.6667, 0.1895], ["Si", 0.3333, 0.1667, 0.1895], ["Si", 0.5, 0.5, 0.1895], ["Si", 0.6667, 0.8333, 0.1895], ["Si", 0.5, 1.0, 0.1895], ["Si", 0.6667, 0.3333, 0.1895], ["Si", 0.8333, 0.6667, 0.1895], ["Si", 0.8333, 0.1667, 0.1895], ["C", 0.1667, 0.6667, 0.2014], ["C", 0.3333, 0.0, 0.2014], ["C", 0.1667, 0.1667, 0.2014], ["C", 0.3333, 0.5, 0.2014], ["C", 0.5, 0.8333, 0.2014], ["C", 0.5, 0.3333, 0.2014], ["C", 0.6667, 0.6667, 0.2014], ["C", 0.8333, 0.0, 0.2014], ["C", 0.6667, 0.1667, 0.2014], ["C", 0.8333, 0.5, 0.2014], ["C", 0.0, 0.8333, 0.2014], ["C", 0.0, 0.3333, 0.2014], ["H", 0.1667, 0.6667, 0.2215], ["H", 0.3333, 0.0, 0.2215], ["H", 0.1667, 0.1667, 0.2215], ["H", 0.3333, 0.5, 0.2215], ["H", 0.5, 0.8333, 0.2215], ["H", 0.5, 0.3333, 0.2215], ["H", 0.6667, 0.6667, 0.2215], ["H", 0.8333, 0.0, 0.2215], ["H", 0.6667, 0.1667, 0.2215], ["H", 0.8333, 0.5, 0.2215], ["H", 0.0, 0.8333, 0.2215], ["H", 0.0, 0.3333, 0.2215], ["O", 0.8358, 0.244, 0.7584], ["Nb", 0.8646, 0.3536, 0.949], ["O", 0.2149, 0.1745, 0.6912], ["B", 0.2564, 0.0712, 0.9098], ["O", 0.8507, 0.0514, 0.5883], ["O", 0.499, 0.5036, 0.9694], ["O", 0.5397, 0.3393, 0.5883], ["Nb", 0.9515, 0.4037, 0.7376], ["O", 0.7247, 0.7392, 0.8212], ["O", 0.905, 0.0653, 0.6863], ["Nb", 0.4805, 0.1602, 0.5711], ["O", 0.1713, 0.8341, 0.6275], ["O", 0.8586, 0.2826, 0.708], ["O", 0.6439, 0.8149, 0.9698], ["O", 0.4976, 0.3566, 0.932], ["O", 0.6376, 0.6439, 0.5871], ["O", 0.6446, 0.6524, 0.9285], ["Nb", 0.8995, 0.7312, 0.8229], ["O", 0.3448, 0.6601, 0.5459], ["Nb", 0.3427, 0.844, 0.6131], ["Nb", 0.4634, 0.8921, 0.665], ["Nb", 0.2629, 0.5678, 0.7791], ["O", 0.0066, 0.0002, 0.546], ["O", 0.799, 0.4594, 0.9272], ["O", 0.658, 0.3439, 0.5467], ["O", 0.1794, 0.692, 0.5894], ["O", 0.1247, 0.4394, 0.7491], ["O", 0.8278, 0.1906, 0.9685], ["Nb", 0.1807, 0.5186, 0.9147], ["O", 0.3395, 0.1861, 0.9705], ["Nb", 0.0376, 0.1472, 0.5694], ["Nb", 0.7406, 0.0904, 0.6943], ["O", 0.4745, 0.9833, 0.9685], ["O", 0.3671, 0.7385, 0.6399], ["O", 0.4104, 0.6729, 0.8026], ["Nb", 0.0553, 0.0195, 0.6858], ["B", 0.1534, 0.875, 0.6506], ["O", 0.1811, 0.2314, 0.8384], ["O", 0.5861, 0.0985, 0.6803], ["O", 0.6323, 0.8977, 0.6698], ["O", 0.0129, 0.0125, 0.968], ["O", 0.829, 0.1515, 0.546], ["O", 0.1196, 0.464, 0.81], ["O", 0.1883, 0.6906, 0.9255], ["O", 0.0079, 0.5065, 0.5463], ["O", 0.4624, 0.9994, 0.635], ["Nb", 0.4633, 0.6482, 0.5727], ["O", 0.143, 0.8143, 0.5461], ["O", 0.8693, 0.5919, 0.8421], ["O", 0.1923, 0.5168, 0.8828], ["O", 0.7781, 0.9315, 0.7651], ["O", 0.0704, 0.9369, 0.6547], ["Nb", 0.0328, 0.6542, 0.568], ["O", 0.2163, 0.1609, 0.9218], ["O", 0.1509, 0.6615, 0.7778], ["O", 0.3591, 0.005, 0.59], ["O", 0.1487, 0.3111, 0.5469], ["O", 0.9497, 0.159, 0.7975], ["O", 0.3089, 0.997, 0.9236], ["O", 0.2821, 0.8785, 0.7379], ["Nb", 0.3217, 0.8622, 0.9448], ["O", 0.3516, 0.1637, 0.5461], ["Nb", 0.6796, 0.5143, 0.5723], ["O", 0.3965, 0.6897, 0.752], ["O", 0.3335, 0.5277, 0.5923], ["O", 0.0567, 0.8733, 0.7076], ["O", 0.189, 0.3357, 0.9693], ["Nb", 0.4574, 0.8722, 0.7388], ["O", 0.3377, 0.4979, 0.9295], ["O", 0.3634, 0.1035, 0.833], ["O", 0.5499, 0.9953, 0.7652], ["O", 0.1813, 0.8305, 0.9692], ["O", 0.5144, 0.5164, 0.5472], ["Nb", 0.1776, 0.7895, 0.7072], ["O", 0.9203, 0.5368, 0.7575], ["O", 0.6845, 0.3468, 0.969], ["O", 0.2645, 0.3829, 0.7839], ["O", 0.5171, 0.021, 0.5463], ["O", 0.0524, 0.9064, 0.8374], ["O", 0.657, 0.848, 0.547], ["O", 0.8377, 0.6528, 0.5463], ["Nb", 0.1249, 0.2973, 0.8092], ["O", 0.8058, 0.6401, 0.9696], ["O", 0.5326, 0.7935, 0.8534], ["O", 0.3445, 0.6775, 0.9689], ["Nb", 0.2152, 0.078, 0.8493], ["O", 0.158, 0.153, 0.591], ["O", 0.3832, 0.8198, 0.7006], ["Nb", 0.7548, 0.064, 0.7785], ["Nb", 0.6833, 0.0133, 0.5713], ["O", 0.666, 0.9889, 0.8112], ["O", 0.6485, 0.9743, 0.7214], ["Nb", 0.5807, 0.7962, 0.8228], ["O", 0.6491, 0.1503, 0.5856], ["O", 0.9934, 0.3581, 0.9244], ["O", 0.8591, 0.5633, 0.5884], ["O", 0.2246, 0.8525, 0.6708], ["O", 0.5079, 0.841, 0.589], ["O", 0.96, 0.6992, 0.791], ["O", 0.4739, 0.8182, 0.928], ["B", 0.0093, 0.6315, 0.7756], ["Nb", 0.5097, 0.6932, 0.9456], ["O", 0.2464, 0.061, 0.8844], ["Nb", 0.6773, 0.5111, 0.9442], ["Nb", 0.3126, 0.3005, 0.947], ["O", 0.9946, 0.4948, 0.97], ["O", 0.0639, 0.5989, 0.7127]]}, "definitions": "The barrier for holes is the channel's valence edge less the insulator's, and that for electrons is the insulator's conduction edge less the channel's. By our own rule, the glass's valence edge passes over one filled level for every 20 anions, which in oxides usually puts it 0.2 to 0.7 eV under the highest, and with nitrogen can put it further. Its conduction edge passes over up to as many empty levels that are spread over fewer than ten atoms.", "run_times": ["r²SCAN and HSE06 on the channel's crystal (8 atoms): 8 s on 16 vCPUs (Intel Xeon).", "melt, quench and vibrations of the glass with PET-MAD, 6 runs (102 atoms): 2,247 to 5,126 s each on 4 vCPUs (AMD EPYC).", "r²SCAN relaxation of the glass in the DFT code, 6 runs (102 atoms): 232 to 1,225 s each on 16 vCPUs (AMD EPYC, Intel Xeon).", "levels of the glass in the DFT code, once with HSE06 and twice with dielectric-dependent PBE0, 6 runs (102 atoms): 323 to 608 s each on 16 vCPUs (AMD EPYC, Intel Xeon).", "melt and quench of the insulator on the channel with PET-MAD, 10 runs (275 atoms): 744 to 1,250 s each on 16 vCPUs (AMD EPYC, Intel Xeon).", "r²SCAN relaxation of the stack in the DFT code, 10 runs (371 atoms): 296 to 880 s each on 16 vCPUs (Intel Xeon)."]}